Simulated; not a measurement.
{"formula": "MoO(PO4)", "space_group": "P4/n", "property": "lattice thermal conductivity", "of": {"temperature_K": 600}, "method": {"name": "the phonons' Boltzmann equation with three-phonon, four-phonon and isotope scattering but none by spins, and wave-like tunnelling between branches, on forces from r²SCAN+U+rVV10", "program": "The DFT code, phono3py 4.13 and FourPhonon 1.3, with our own scripts for the force constants", "known_error": "In our test of r²SCAN near 300 K on 44 crystals that are bonded in three dimensions, it lay typically 13% above single crystals' measured values and 50% above polycrystals', and one in ten was off by a factor of 2. None of those was a metal or a magnet, or held hydrogen."}, "notes": ["The crystal is taken as perfectly ordered, and any mixing of its elements on one kind of site, as in a solid solution, would usually lower the conductivity, and greatly if their masses differ widely.", "The conductivity is a mean over directions, for the perfect lattice as it is at 0 K, whether or not that survives to this temperature.", "The force constants were fitted to the forces in 100 randomly displaced supercells, with Born charges found by perturbation theory with PBEsol+U, on the crystal as relaxed in that, with a U of 4.38 eV on Mo.", "The forces are those of the ferromagnetic state that was calculated, at 0 K. Heat that the spins carry is left out, and so is their scattering of phonons. That scattering would lower the lattice's part, above all where the spins are disordered. In our test at 300 K, MnF₂, MnO and MnTe, and NiO and Fe₂O₃ with a U, came out at 0.7 to 1.4 times their measured conductivities, but Cr₂O₃ at 3.4 times.", "The strongest bonds set the cubic forces' share, which says little of a loosely held atom.", "The carriers' medians are weighted by the heat that each mode carries, and that of the free path needn't be the product of the other two. These medians follow whichever modes still carry the heat, so more scattering can raise them.", "The carriers' speed along a direction is only its part that way, and the figures that name no direction are of the mean.", "Branches are counted from the lowest at each wavevector.", "The phonons' mesh has 539 wavevectors, and a listed mode's share of the heat is that of all its equivalent wavevectors together. The modes nearest Γ also stand for the longer waves that the mesh misses, so their shares, and those of the lowest frequencies, depend on the mesh.", "Tunnelling between branches is in the conductivity, and is left out of the shares of the heat and of the medians.", "The grains' walls are taken to scatter every phonon. The values by axis within one grain have the bulk crystal's tunnelling.", "An element's sites are numbered in the order in which the structure lists them.", "The heat capacity and the diffusivity too are the vibrations' alone.", "Wavevectors q are in the reciprocal axes of the conventional cell.", "The remaining notes are on the crystal's structure and ground state.", "r²SCAN+U+rVV10 can choose the wrong magnetic order, or give one to a crystal that really has none.", "A U can give moments to a compound with one d electron that really has none, as it does the metal SrVO₃, and VO₂, whose ions really pair."], "caution": "The crystal's structure or ground state is in some doubt; see the notes after the results.", "values": {"conductivity_W_per_m_K": 5.3, "conductivity_by_axis_W_per_m_K": {"a": 6.4, "b": 6.4, "c": 3.0}, "isotopically_pure_conductivity_W_per_m_K": 5.3, "conductivity_in_100_nm_grains_W_per_m_K": 4.0, "conductivity_by_axis_within_one_100_nm_grain_W_per_m_K": {"a": 4.9, "b": 4.9, "c": 2.4}, "frequency_below_which_heat_is_carried_in_100_nm_grains_cm-1": {"50%": 92, "90%": 388}, "percent_of_heat_by_the_lowest_three_branches_in_100_nm_grains": 67, "lattice_thermal_diffusivity_mm2_per_s": 1.7, "isochoric_heat_capacity_MJ_per_m3_K": 3.14, "heat_carriers": {"median_free_path_nm": 19, "median_speed_km_per_s": 3.2, "median_lifetime_ps": 5.8, "percent_of_heat_capacity_that_carries_half_the_heat": 1.0}, "heat_carriers_along_the_best_direction": {"median_speed_km_per_s": 2.7, "median_lifetime_ps": 6.1, "percent_of_heat_capacity_that_carries_half_the_heat": 0.63}, "heat_carriers_along_the_worst_direction": {"median_speed_km_per_s": 2.1, "median_lifetime_ps": 4.1, "percent_of_heat_capacity_that_carries_half_the_heat": 0.72}, "frequency_below_which_heat_is_carried_cm-1": {"50%": 77, "90%": 349}, "percent_of_heat_by_frequency_cm-1": {"0 to 100": 64, "100 to 200": 20, "200 to 300": 4, "300 to 400": 5, "400 to 500": 1, "500 to 600": 1, "over 600": 5}, "percent_of_heat_by_branch": {"1": 21, "2": 31, "3": 22, "4": 5, "5": 1, "6": 2, "7 to 42": 17}, "modes_that_carry_the_most_heat": [{"branch": 3, "at": "q = (1/7, 0, 0)", "equivalent_wavevectors": 4, "frequency_cm-1": 55, "speed_km_per_s": 6.5, "lifetime_ps": 14, "percent_of_heat": 4.5}, {"branch": 3, "at": "q = (1/7, 0, 1/11)", "equivalent_wavevectors": 8, "frequency_cm-1": 62, "speed_km_per_s": 5.8, "lifetime_ps": 9.3, "percent_of_heat": 3.8}, {"branch": 2, "at": "q = (1/7, 0, 0)", "equivalent_wavevectors": 4, "frequency_cm-1": 28, "speed_km_per_s": 3.6, "lifetime_ps": 40, "percent_of_heat": 3.8}, {"branch": 1, "at": "q = (1/7, 0, 0)", "equivalent_wavevectors": 4, "frequency_cm-1": 26, "speed_km_per_s": 3.4, "lifetime_ps": 36, "percent_of_heat": 3.2}, {"branch": 2, "at": "q = (1/7, 0, 1/11)", "equivalent_wavevectors": 8, "frequency_cm-1": 37, "speed_km_per_s": 3.5, "lifetime_ps": 21, "percent_of_heat": 3.1}, {"branch": 2, "at": "q = (1/7, 1/7, 1/11)", "equivalent_wavevectors": 8, "frequency_cm-1": 59, "speed_km_per_s": 4.4, "lifetime_ps": 13, "percent_of_heat": 2.9}, {"branch": 2, "at": "q = (1/7, 1/7, 0)", "equivalent_wavevectors": 4, "frequency_cm-1": 54, "speed_km_per_s": 4.7, "lifetime_ps": 18, "percent_of_heat": 2.5}, {"branch": 3, "at": "q = (1/7, 1/7, 0)", "equivalent_wavevectors": 4, "frequency_cm-1": 68, "speed_km_per_s": 5.9, "lifetime_ps": 10, "percent_of_heat": 2.3}], "heat_capacity_weighted_anharmonic_linewidth_percent_of_frequency": 2.3, "cubic_forces_at_classical_thermal_displacements_percent_of_harmonic": 18, "four_phonon_percent_of_heat_carrying_phonons_scattering": 13, "tunnelling_percent_of_conductivity": 7}, "structure": {"origin_choice": 2, "cell": {"a": 6.181, "c": 4.162}, "sites": [["Mo", "2c", 0.25, 0.25, 0.3081], ["P", "2a", 0.25, 0.75, 0], ["O", "2c", 0.25, 0.25, 0.7127], ["O", "8g", 0.0578, 0.6863, 0.788]], "relaxed_in": "r²SCAN+U+rVV10 (U = 2.7 eV on Mo)", "starting_structure": "a calculated one from the Materials Project"}, "ground_state": {"method": "r²SCAN+U+rVV10", "program": "dft", "energy_above_hull_meV_per_atom": 0, "magnetic_order": "ferromagnetic", "kind_of_order_is_decided_in_this_method": false}, "notes_on_the_results": {"notes": ["The conductivity would be 18% higher without four-phonon scattering, and 1% lower in the relaxation-time approximation.", "Our own correction for the longest sound waves, which phono3py's mesh samples poorly, gives 12% of the conductivity.", "Tunnelling isn't calculated again for the mean values without four-phonon scattering, with one isotope of each element and in grains, but is held at 0.38 W/(m K).", "By the fitted force constants, the lowest optical mode at Γ is 132 cm⁻¹, moving the atoms mostly perpendicular to c, with 54% of its kinetic energy on Mo and 38% on O (23% on O2 and 14% on O1); and the lowest mode of the waves that double the cell, at X, is 87 cm⁻¹, moving the atoms mostly along c, with 46% of its kinetic energy on Mo, 40% on O (32% on O2) and 14% on P.", "A separate calculation of its harmonic spectrum, by frozen waves, found no imaginary mode at its own wavevectors.", "The remaining notes are on the crystal's structure and ground state.", "The magnetic order is undecided, since the lowest states are too close to rank with confidence.", "The gap depends on the order: in r²SCAN+U+rVV10 and on the same k-points, another state, with opposed spins and no net moment, has a gap that is 0.25 eV wider.", "The gap in r²SCAN+U+rVV10 may be too narrow, but a U on Mo or W can also open a gap in a crystal that is really a metal."]}, "run_times": {"this_property": ["Drawing of randomly displaced supercells: 2 s on 4 vCPUs (AMD EPYC).", "r²SCAN+U+rVV10 single point, 104 runs (spin-polarised): from 11 s (42 atoms, 2×2×2 k-mesh) to 36 s (70 atoms, 10 k-points) on 16 vCPUs, summing to 35 min.", "PBEsol+U single point, 5 runs (14 atoms, spin-polarised): from 7 s (45 k-points, light settings) to 18 s (216 k-points) on 4 vCPUs (AMD EPYC), summing to 48 s.", "PBEsol+U search for the lowest filling of the orbitals, 2 runs (14 atoms, 16 k-points, spin-polarised, light settings): 5 to 16 s each on 4 vCPUs (AMD EPYC).", "PBEsol+U relaxation (14 atoms, 54 k-points, spin-polarised, 8 steps): 18 s on 4 vCPUs (AMD EPYC).", "PBEsol+U single point with band energies (14 atoms, 216 k-points, bands at 71 k-points, spin-polarised): 10 s on 16 vCPUs (AMD EPYC).", "PBEsol+U single point with band energies, 2 runs (14 atoms, 216 k-points, spin-polarised): 15 s (bands at 10 k-points) and 17 s (bands at 19 k-points) on 4 vCPUs (AMD EPYC).", "PBEsol+U DFPT permittivity and Born charges with their ground state (14 atoms, 90 k-points, spin-polarised): 79 s on 16 vCPUs (AMD EPYC).", "phono3py and FourPhonon, phonon Boltzmann transport with three-phonon scattering and randomly sampled four-phonon processes, after a fit of force constants to given forces (14 atoms, 539 three-phonon q-points): 5.5 min on 16 vCPUs (AMD EPYC).", "Together these used 11 vCPU-hours."]}}